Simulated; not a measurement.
{"material": "Au(111) on Nb₂C(0001) (anti-CdI₂ structure)", "family": "metal films on conducting carbides and nitrides", "design": {"metal": "Au(111)", "substrate": "Nb2C(0001)"}, "interface": "Au(111) on Nb₂C(0001) (anti-CdI₂ structure)", "metal_structure": "fcc", "model": "A clean film on a clean face, at 0 K. It is strained to a common cell with at least six of its atoms to a layer, and never to a smaller one or a multiple of that, even where the two lattices match, so it usually meets the face at many different sites. The work of adhesion is the work to part them, or twice the metal's surface energy if that is less. The contact angle follows from it by the Young–Dupré equation.", "method": "r²SCAN+rVV10 with PAW at 450 eV, in the DFT code. The learned potential PET-MAD searched for the face's reconstruction and the film's placing, and DFT relaxed the lowest that it found, with the ceramic's lower half held and the film's outer layers rigid. There is no dipole correction. Each material's crystal and surface energy, and an insulator's band edges, were calculated once beforehand, and aren't among this design's timed runs.", "check_against_measurements": {"summary": "The work of adhesion was compared with published wetting, mostly read at second hand (Samsonov 1980, Xiao 1996, Nicholas 1998, Frage 2002, and others). Nearly all is of liquid drops, whose works were divided by 0.78, the median ratio of the liquids' measured tensions to the calculated surface energies. Only six pairs on these crystals were scored, too few for a verdict. Changes between Ag, Cu, Co and Ni on TiN were 0.89 J/m² off, against 1.68 for predicting none. The one change of substrate was 2.7 J/m² off, against a single doubtful angle for Co on ZrN, so the least change is supported only for a change of metal. On TiN and TiC, Ag, Cu, Co and Sn came out 0.5 to 1.2 J/m² too high. Pairs that reacted in the laboratory or were disputed were left out, though some are allowed here, such as Co on TiC. The angle was not scored, and the height is unchecked. Those six are all on the rock salt structure. Two that were found later, Cu on Mo₂C and Ag on Ti₂SnC, were missed by 0.1 and 0.2 J/m². The second was calculated to wet fully, so its value is just twice silver's surface energy. The other structures are unchecked, as are films of Sb, Bi and compounds.", "properties": {"work of adhesion": {"bar": "missed, with an error in a change of 1.30 J/m² where at most 0.45 was allowed, on 4 independent changes where 8 were needed", "least_change_taken_as_resolved": "1.5 J/m²"}}}, "caution": "Some of these results are doubtful; see the notes after them.", "work_of_adhesion_J_per_m2": 2.45, "work_to_part_J_per_m2": 4.11, "work_to_part_before_sides_relax_J_per_m2": 4.42, "work_to_part_by_PET_MAD_J_per_m2": 3.39, "given_back_as_sides_relax_J_per_m2": {"film": 0.28, "ceramic": 0.03}, "contact_angle_degrees": 0, "metal_surface_energy_J_per_m2": 1.22, "ceramic_surface_energy_mean_of_both_faces_J_per_m2": 2.88, "first_layer_above_highest_ceramic_atom_angstrom": 2.27, "first_layer_to_nearest_ceramic_atom": {"Au–Nb": {"least_angstrom": 2.77, "mean_angstrom": 2.82, "film_atoms": 12, "film_atoms_near_the_least": 12, "near_means_within_angstrom": 0.35}, "Au–C": {"least_angstrom": 3.46, "mean_angstrom": 3.67, "film_atoms": 12, "film_atoms_near_the_least": 9, "near_means_within_angstrom": 0.35}}, "in_the_top_angstrom_of_a_cell_of_the_bare_face": "1 Nb", "area_angstrom2": 84.7, "film_principal_strains": [0.0378, -0.066], "angle_as_laid_between_film_shortest_in_plane_bond_and_face_shortest_repeat_degrees": 27.5, "k_mesh": [5, 2, 1], "crystals": ["Nb₂C is indexed in P-3m1, with a = 3.127 Å, c = 4.972 Å, as DFT relaxed it. It started from the Materials Project's entry mp-2318, which PET-MAD relaxed first."], "structure_relaxed_by_PET_MAD": {"cell_angstrom": [[-0.0, 5.416, 0.0], [-15.635, 0.0, 0.0], [0.0, 0.0, 28.28]], "elements": ["Nb", "Nb", "Nb", "Nb", "Nb", "Nb", "Nb", "Nb", "Nb", "Nb", "C", "C", "C", "C", "C", "C", "C", "C", "C", "C", "Nb", "Nb", "Nb", "Nb", "Nb", "Nb", "Nb", "Nb", "Nb", "Nb", "Nb", "Nb", "Nb", "Nb", "Nb", "Nb", "Nb", "Nb", "Nb", "Nb", "C", "C", "C", "C", "C", "C", "C", "C", "C", "C", "Nb", "Nb", "Nb", "Nb", "Nb", "Nb", "Nb", "Nb", "Nb", "Nb", "Au", "Au", "Au", "Au", "Au", "Au", "Au", "Au", "Au", "Au", "Au", "Au", "Au", "Au", "Au", "Au", "Au", "Au", "Au", "Au", "Au", "Au", "Au", "Au", "Au", "Au", "Au", "Au", "Au", "Au", "Au", "Au", "Au", "Au", "Au", "Au", "Au", "Au", "Au", "Au", "Au", "Au", "Au", "Au", "Au", "Au", "Au", "Au"], "positions_angstrom": [[-10.944, 0.903, 5.5], [-12.508, 3.611, 5.5], [-7.817, 0.903, 5.5], [-9.381, 3.611, 5.5], [-4.69, 0.903, 5.5], [-6.254, 3.611, 5.5], [-1.564, 0.903, 5.5], [-3.127, 3.611, 5.5], [-14.071, 0.903, 5.5], [-0.0, 3.611, 5.5], [-12.508, 0.0, 6.696], [-14.071, 2.708, 6.696], [-9.381, 0.0, 6.696], [-10.944, 2.708, 6.696], [-6.254, 0.0, 6.696], [-7.817, 2.708, 6.696], [-3.127, 0.0, 6.696], [-4.69, 2.708, 6.696], [0.0, 0.0, 6.696], [-1.563, 2.708, 6.696], [-12.508, 1.805, 7.938], [-14.071, 4.513, 7.938], [-9.381, 1.805, 7.938], [-10.944, 4.513, 7.938], [-6.254, 1.805, 7.938], [-7.817, 4.513, 7.938], [-3.127, 1.805, 7.938], [-4.69, 4.513, 7.938], [0.0, 1.805, 7.938], [-1.564, 4.513, 7.938], [-10.941, 0.879, 10.474], [-12.509, 3.577, 10.462], [-7.825, 0.906, 10.5], [-9.381, 3.602, 10.488], [-4.691, 0.916, 10.502], [-6.261, 3.625, 10.501], [-1.562, 0.899, 10.498], [-3.122, 3.62, 10.501], [-14.078, 0.873, 10.471], [-0.006, 3.594, 10.482], [-12.51, -0.04, 11.682], [-14.07, 2.668, 11.687], [-9.395, -0.008, 11.72], [-10.954, 2.674, 11.695], [-6.267, 0.011, 11.738], [-7.835, 2.717, 11.73], [-3.116, 0.009, 11.74], [-4.689, 2.718, 11.732], [0.006, -0.02, 11.716], [-1.55, 2.707, 11.725], [-12.514, 1.749, 12.933], [-14.061, 4.454, 12.93], [-9.397, 1.801, 12.971], [-10.958, 4.464, 12.936], [-6.27, 1.836, 12.943], [-7.843, 4.526, 12.977], [-3.109, 1.831, 12.955], [-4.69, 4.536, 12.94], [-15.623, 1.784, 12.966], [-1.546, 4.509, 12.978], [-3.435, 3.576, 15.318], [-4.713, 6.386, 15.182], [-7.336, 6.17, 15.338], [-9.907, 5.609, 15.28], [-6.083, 9.051, 15.256], [-8.662, 8.588, 15.41], [-12.531, 5.312, 15.211], [-15.165, 5.503, 15.272], [-11.246, 8.095, 15.285], [-13.898, 8.058, 15.27], [-2.102, 6.036, 15.347], [-0.859, 8.478, 15.388], [-2.324, 4.794, 17.908], [-2.339, 7.509, 17.861], [-4.95, 6.144, 17.926], [-7.547, 4.808, 17.865], [-4.924, 8.854, 17.873], [-7.536, 7.522, 17.915], [-10.159, 6.239, 17.96], [-12.758, 4.853, 17.928], [-10.153, 8.946, 17.874], [-12.735, 7.558, 17.85], [-15.369, 6.234, 17.943], [-15.315, 8.94, 17.905], [-0.629, 4.801, 20.413], [-0.629, 7.509, 20.413], [-3.235, 6.155, 20.413], [-5.841, 4.801, 20.413], [-3.235, 8.863, 20.413], [-5.841, 7.509, 20.413], [-8.446, 6.155, 20.413], [-11.052, 4.801, 20.413], [-8.446, 8.863, 20.413], [-11.052, 7.509, 20.413], [-13.658, 6.155, 20.413], [-13.658, 8.863, 20.413], [-4.104, 4.801, 22.78], [-4.104, 7.509, 22.78], [-6.709, 6.155, 22.78], [-9.315, 4.801, 22.78], [-6.709, 8.863, 22.78], [-9.315, 7.509, 22.78], [-11.921, 6.155, 22.78], [-14.527, 4.801, 22.78], [-11.921, 8.863, 22.78], [-14.527, 7.509, 22.78], [-1.498, 6.155, 22.78], [-1.498, 8.863, 22.78]]}, "structure_relaxed_by_DFT": {"cell_angstrom": [[-0.0, 5.416, 0.0], [-15.635, 0.0, 0.0], [0.0, 0.0, 28.28]], "elements": ["Nb", "Nb", "Nb", "Nb", "Nb", "Nb", "Nb", "Nb", "Nb", "Nb", "C", "C", "C", "C", "C", "C", "C", "C", "C", "C", "Nb", "Nb", "Nb", "Nb", "Nb", "Nb", "Nb", "Nb", "Nb", "Nb", "Nb", "Nb", "Nb", "Nb", "Nb", "Nb", "Nb", "Nb", "Nb", "Nb", "C", "C", "C", "C", "C", "C", "C", "C", "C", "C", "Nb", "Nb", "Nb", "Nb", "Nb", "Nb", "Nb", "Nb", "Nb", "Nb", "Au", "Au", "Au", "Au", "Au", "Au", "Au", "Au", "Au", "Au", "Au", "Au", "Au", "Au", "Au", "Au", "Au", "Au", "Au", "Au", "Au", "Au", "Au", "Au", "Au", "Au", "Au", "Au", "Au", "Au", "Au", "Au", "Au", "Au", "Au", "Au", "Au", "Au", "Au", "Au", "Au", "Au", "Au", "Au", "Au", "Au", "Au", "Au"], "positions_angstrom": [[-10.944, 0.903, 5.5], [-12.508, 3.611, 5.5], [-7.817, 0.903, 5.5], [-9.381, 3.611, 5.5], [-4.69, 0.903, 5.5], [-6.254, 3.611, 5.5], [-1.564, 0.903, 5.5], [-3.127, 3.611, 5.5], [-14.071, 0.903, 5.5], [-0.0, 3.611, 5.5], [-12.508, 0.0, 6.696], [-14.071, 2.708, 6.696], [-9.381, 0.0, 6.696], [-10.944, 2.708, 6.696], [-6.254, 0.0, 6.696], [-7.817, 2.708, 6.696], [-3.127, 0.0, 6.696], [-4.69, 2.708, 6.696], [0.0, 0.0, 6.696], [-1.563, 2.708, 6.696], [-12.508, 1.805, 7.938], [-14.071, 4.513, 7.938], [-9.381, 1.805, 7.938], [-10.944, 4.513, 7.938], [-6.254, 1.805, 7.938], [-7.817, 4.513, 7.938], [-3.127, 1.805, 7.938], [-4.69, 4.513, 7.938], [0.0, 1.805, 7.938], [-1.564, 4.513, 7.938], [-10.944, 0.872, 10.445], [-12.51, 3.565, 10.43], [-7.825, 0.923, 10.468], [-9.383, 3.606, 10.454], [-4.691, 0.947, 10.472], [-6.261, 3.653, 10.468], [-1.564, 0.91, 10.463], [-3.125, 3.644, 10.467], [-14.079, 0.862, 10.439], [-0.006, 3.592, 10.449], [-12.512, -0.056, 11.65], [-14.07, 2.654, 11.655], [-9.405, -0.005, 11.685], [-10.959, 2.665, 11.663], [-6.271, 0.04, 11.706], [-7.845, 2.733, 11.695], [-3.11, 0.034, 11.705], [-4.688, 2.753, 11.699], [0.012, -0.024, 11.679], [-1.542, 2.719, 11.687], [-12.519, 1.738, 12.888], [-14.058, 4.442, 12.888], [-9.413, 1.809, 12.931], [-10.969, 4.455, 12.898], [-6.274, 1.874, 12.894], [-7.856, 4.546, 12.926], [-3.1, 1.865, 12.91], [-4.689, 4.576, 12.897], [-15.615, 1.782, 12.923], [-1.534, 4.527, 12.928], [-3.458, 3.585, 15.232], [-4.738, 6.414, 15.098], [-7.364, 6.176, 15.224], [-9.929, 5.619, 15.188], [-6.095, 9.075, 15.17], [-8.672, 8.606, 15.32], [-12.556, 5.332, 15.107], [-15.201, 5.495, 15.18], [-11.26, 8.112, 15.202], [-13.921, 8.064, 15.167], [-2.134, 6.038, 15.252], [-0.893, 8.473, 15.285], [-2.295, 4.788, 17.777], [-2.299, 7.506, 17.731], [-4.907, 6.143, 17.818], [-7.516, 4.807, 17.728], [-4.898, 8.852, 17.739], [-7.501, 7.52, 17.763], [-10.122, 6.238, 17.838], [-12.715, 4.826, 17.799], [-10.132, 8.944, 17.75], [-12.713, 7.529, 17.693], [-15.328, 6.237, 17.822], [-15.275, 8.945, 17.745], [-0.631, 4.822, 20.187], [-0.631, 7.53, 20.187], [-3.237, 6.176, 20.187], [-5.843, 4.822, 20.187], [-3.237, 8.884, 20.187], [-5.843, 7.53, 20.187], [-8.448, 6.176, 20.187], [-11.054, 4.822, 20.187], [-8.448, 8.884, 20.187], [-11.054, 7.53, 20.187], [-13.66, 6.176, 20.187], [-13.66, 8.884, 20.187], [-4.105, 4.822, 22.554], [-4.105, 7.53, 22.554], [-6.711, 6.176, 22.554], [-9.317, 4.822, 22.554], [-6.711, 8.884, 22.554], [-9.317, 7.53, 22.554], [-11.923, 6.176, 22.554], [-14.528, 4.822, 22.554], [-11.923, 8.884, 22.554], [-14.528, 7.53, 22.554], [-1.5, 6.176, 22.554], [-1.5, 8.884, 22.554]]}, "work_of_adhesion_is_capped": "The calculated work to part is larger than the metal's own work of cohesion, so the work of adhesion is the latter. The work to part is the interface's, and a margin of under about 0.1 J/m² doesn't settle which would break first.", "notes_on_the_results": {"warnings": ["The first layer's atoms have moved sideways against one another by 1.0 Å in rms, so that layer has turned or rearranged under the rest of the film, and the results are for that structure. In PET-MAD this placing takes 3.39 J/m² to part, against a median of 3.25 for all 16."]}, "run_times": ["search of a film's placings with PET-MAD (108 atoms): 69 s on 16 vCPUs (AMD EPYC).", "r²SCAN+rVV10 relaxation of a slab, 5 runs (48 to 108 atoms): 58 to 1,060 s each on 16 vCPUs (AMD EPYC, Intel Xeon)."]}